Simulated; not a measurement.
{"formula": "LaCo5Si3", "space_group": "Cmcm", "property": "relaxed structure and formation energy", "method": {"name": "r²SCAN", "program": "dft", "known_error": "On magnetic metals in our tests, it missed measured formation enthalpies by 0.08 eV per atom and volumes by 2% on average. Its competing phases and elements may have used any of our builds. Put on one zero, their energies agreed within 0.13 meV per atom in nine of ten, but about one magnetic run in fifty ended in another state."}, "notes": ["A learned potential took the relaxation's first steps, and DFT finished it. No distortion of lower symmetry was looked for, except any that an order of spins or orbitals brings, so the crystal may be unstable against one.", "The hull is built from a list of measured and predicted phases of these elements, in the same method. Most of those were relaxed by a learned potential and then loosely by DFT, which in a few left the potential's cell as it was.", "In our tests the cohesive energies of 22 transition metals missed by 0.4 eV per atom on average, and a compound carries its elements' errors in proportion.", "The states at the Fermi level are averaged over about 0.1 eV.", "A label such as Co1 counts that element's sites, in the structure's order.", "The formation energy is relative to double hcp La, ferromagnetic fcc Co (lower in r²SCAN than its usual form) and diamond Si.", "Our list of phases has no other structure of this formula, so none was compared.", "r²SCAN puts the magnetic metals Cr, Fe and Co too low in energy beside many of their compounds, so one that has been made can seem unstable, most of all where that element is among its competing phases. In our tests, the formation energies of CoSb, Co₂P, Zr₂Co, HfCo₂, FeGe, FeSi and Cr₃Si lay about 0.1 to 0.2 eV per atom above measured ones, but those of Pt's alloys with Cr or Fe (CrPt₃, FePt, FePt₃ and Fe₃Pt) lay about as far below.", "r²SCAN can give a metal moments that are too large, or that the real one lacks, and can choose the wrong order."], "caution": "Some of these results are doubtful; see the notes after them.", "structure": {"cell": {"a": 3.83, "b": 11.834, "c": 11.156}, "sites": [["La", "4c", 0, 0.1802, 0.25], ["Co", "4a", 0, 0, 0], ["Co", "8f", 0, 0.1882, 0.5603], ["Co", "8f", 0, 0.4562, 0.1469], ["Si", "4c", 0, 0.8974, 0.25], ["Si", "8f", 0, 0.375, 0.5367]], "relaxed_in": "r²SCAN", "before_relaxation": {"source": "a calculated one from the Alexandria database", "space_group": "Cmcm", "cell": {"a": 3.751, "b": 11.778, "c": 11.381}, "sites": [["La", "4c", 0, 0.1728, 0.25], ["Co", "4a", 0, 0, 0], ["Co", "8f", 0, 0.1929, 0.5645], ["Co", "8f", 0, 0.4513, 0.146], ["Si", "4c", 0, 0.8954, 0.25], ["Si", "8f", 0, 0.3805, 0.5371]]}}, "values": {"formation_energy_eV_per_atom": -0.459, "energy_above_hull_meV_per_atom": 20, "cohesive_energy_eV_per_atom": 5.08, "band_gap_eV": 0.0, "states_at_fermi_level_per_eV_per_atom": 0.4, "unenhanced_sommerfeld_coefficient_mJ_per_K2_per_mol_of_atoms": 0.93, "density_g_per_cm3": 6.8, "volume_Å3_per_atom": 14.05, "magnetic_order": "antiferromagnetic", "kind_of_order_is_decided_in_this_method": true, "net_moment_μB_per_formula_unit": 0.0, "dimensions_of_bonding": 3, "is_polar": false, "nearest_neighbours_Å": {"Co–Si": 2.23, "Co–Co": 2.3, "La–Si": 3.12}, "neighbours": {"La": "7 Si (4 at 3.12, 2 at 3.20 and 1 at 3.35 Å), 14 Co at 3.25 to 3.51 Å and 2 La at 3.83 Å [2 more Si at 3.94 Å]", "Co1": "6 Co (2 at 2.33 and 4 at 2.57 Å), 4 Si at 2.45 Å and 2 La at 3.51 Å [2 more Si at 3.04 Å]", "Co2": "4 Si (1 at 2.23, 2 at 2.32 and 1 at 2.35 Å), 5 Co (1 at 2.33, 2 at 2.74 and 2 at 2.76 Å) and 3 La (2 at 3.25 and 1 at 3.46 Å)", "Co3": "4 Si (1 at 2.26, 2 at 2.34 and 1 at 2.35 Å), 5 Co (1 at 2.30, 2 at 2.57 and 2 at 2.74 Å) and 3 La (1 at 3.46 and 2 at 3.47 Å) [1 more Co at 3.44 Å]", "Si1": "6 Co (4 at 2.34 and 2 at 2.35 Å) and 3 La (2 at 3.20 and 1 at 3.35 Å) [2 more Co at 3.04 Å]", "Si2": "7 Co at 2.23 to 2.45 Å, 1 Si at 3.07 Å and 2 La at 3.12 Å"}, "lowest_mixture_of_other_formulas": [{"formula": "LaCo9Si4", "space_group": "I4/mcm", "share_of_atoms": 0.622, "formation_energy_eV_per_atom": -0.385, "structure_is_from": "the Materials Project"}, {"formula": "LaCo2Si2", "space_group": "I4/mmm", "share_of_atoms": 0.333, "formation_energy_eV_per_atom": -0.653, "structure_is_from": "the Materials Project"}, {"formula": "CoSi", "space_group": "P2_13", "share_of_atoms": 0.044, "formation_energy_eV_per_atom": -0.479, "structure_is_from": "the Materials Project"}], "energy_above_that_mixture_meV_per_atom": 20}, "notes_on_the_results": {"notes": ["The relaxed crystal is itself among the listed phases, one from Alexandria.", "In its magnetic order, a distortion strains the crystal by up to 0.9% and shifts atoms by up to 0.01 Å, which is averaged out in the structure that is given."]}, "run_times": {"relaxation_and_ground_state": ["The learned potential PET-OMat, first guess at the structure, which DFT may not use (18 atoms): 9 s on 4 vCPUs (AMD EPYC).", "r²SCAN single point, 7 runs (spin-polarised): from 19 s (18 atoms, 48 k-points) to 2.4 min (36 atoms, 96 k-points, light settings) on 4 vCPUs, summing to 9.5 min.", "r²SCAN single point, 8 runs (spin-polarised): from 13 s (18 atoms, 180 k-points, light settings) to 3.1 min (36 atoms, 240 k-points) on 16 vCPUs, summing to 9.2 min.", "r²SCAN single point, 2 runs (spin-polarised): 4 s (18 atoms, 432 k-points) and 7 s (36 atoms, 240 k-points) on one H100 GPU.", "r²SCAN relaxation (18 atoms, 180 k-points, spin-polarised, 9 steps): 2.1 min on 4 vCPUs (Intel Xeon 6975P-C).", "r²SCAN relaxation, 3 runs (36 atoms, 90 k-points, spin-polarised): from 45 s (5 steps) to 3.0 min (6 steps) on 16 vCPUs (AMD EPYC), summing to 5.0 min.", "r²SCAN single point (18 atoms, 180 k-points, light settings): 18 s on 4 vCPUs (AMD EPYC).", "r²SCAN single point, 6 runs (18 atoms, 180 k-points, spin-polarised, light settings): 15 to 29 s each on 16 vCPUs (AMD EPYC), summing to 2.1 min.", "r²SCAN single point, 5 runs (spin-polarised, light settings): from 49 s (18 atoms, 180 k-points) to 26 min (36 atoms, 96 k-points) on 16 vCPUs (AMD EPYC), summing to 48 min.", "r²SCAN single point, 3 runs (36 atoms, spin-polarised, light settings): from 96 s (90 k-points) to 3.5 min (96 k-points) on one H100 GPU, summing to 7.2 min.", "r²SCAN single point, 3 runs (36 atoms, spin-polarised, light settings): from 10 min to 24 min (both of those: 96 k-points) on 4 vCPUs (Intel Xeon), summing to 53 min.", "r²SCAN single point (36 atoms, 90 k-points, spin-polarised, light settings): 3.0 min on 32 vCPUs (AMD EPYC).", "r²SCAN single point, with its SCF unconverged, 4 runs (36 atoms, spin-polarised, light settings): from 18 min (90 k-points) to 63 min (96 k-points) on 4 vCPUs (Intel Xeon), summing to 3.0 h.", "r²SCAN relaxation (18 atoms, 180 k-points, spin-polarised, 6 steps): 42 s on 16 vCPUs (AMD EPYC).", "r²SCAN single point with band energies (36 atoms, 240 k-points, bands at 126 k-points, spin-polarised): 3.1 min on 16 vCPUs (AMD EPYC).", "Together these used 36 vCPU-hours and 7.4 min of an H100."]}}